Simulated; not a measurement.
{"formula": "Y3Co7Si2", "space_group": "R-3m", "property": "Bader charges", "method": {"name": "r²SCAN, with Bader's analysis of the density", "program": "our DFT code", "known_error": "In our tests on over 100 crystals, our DFT code's and VASP's mean charges of an element differed by 0.01 e in the median, and by about 0.3 e at most, in perchlorates, where our DFT code's match a calculation with all the electrons."}, "notes": ["Sites are numbered by element in the order of the structure's list, and are given only where an element's atoms differ by 0.05 e or more.", "A Bader charge is not an oxidation state: in a salt it's usually smaller, and in an alloy it also counts how the atoms share the space.", "Our own script averages the atoms' charges, and gives any maximum of the density on a bond between two like atoms of a non-metal or metalloid to those atoms.", "Electrons between the atoms, as in an electride, count as an atom's unless the density has a maximum there.", "The remaining notes are on the crystal's structure and ground state.", "r²SCAN puts the magnetic metals Cr, Fe and Co too low in energy beside many of their compounds, so one that has been made can seem unstable, most of all where that element is among its competing phases.", "r²SCAN can give a metal moments that are too large, or that the real one lacks, and can choose the wrong order."], "values": {"mean_charges_e": {"Y": 1.56, "Co": -0.63, "Si": -0.12}, "charges_of_unlike_sites_e": {"Y1": 1.65, "Y2": 1.51, "Co1": -0.58, "Co2": -0.64}, "mean_basin_volumes_Å3": {"Y": 14.4, "Co": 14.9, "Si": 13.6}}, "structure": {"cell": {"a": 5.136, "c": 22.945}, "sites": [["Y", "3a", 0, 0, 0], ["Y", "6c", 0, 0, 0.1411], ["Co", "3b", 0, 0, 0.5], ["Co", "18h", 0.1637, 0.8363, 0.4124], ["Si", "6c", 0, 0, 0.3306]], "relaxed_in": "r²SCAN", "starting_structure": "a calculated one from the Alexandria database"}, "ground_state": {"method": "r²SCAN", "program": "our DFT code", "energy_above_hull_meV_per_atom": 88, "magnetic_order": "antiferromagnetic"}, "run_times": {"this_property": ["Our DFT code, r²SCAN single point with Bader charges (24 atoms, 392 k-points, spin-polarised): 86 s on 16 vCPUs (AMD EPYC)."]}}